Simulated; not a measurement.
{"formula": "TaCl2F2", "space_group": "Immm", "property": "spin–orbit splittings at the band edges", "method": {"name": "r²SCAN with spin–orbit coupling", "program": "dft", "known_error": "In our tests on 11 semiconductors with no atom heavier than tellurium, r²SCAN's split-off energies were typically 5% under the measured ones (in Carrier and Wei, arXiv:cond-mat/0403409), while its gaps are usually too narrow, and its spin splittings have had only one test against measurement (Sakano et al., arXiv:1205.3005)."}, "notes": ["The bands, and so the gap, were made self-consistent with spin–orbit coupling, with no atom moved.", "The crystal has an inversion, which with time reversal keeps every level twofold, so no band's spins are split.", "Coordinates of k are in the reciprocal axes of the conventional cell.", "The remaining notes are on the crystal's structure and ground state.", "The gap of a halide in r²SCAN+rVV10 is typically 25 to 35% too narrow, by our tests."], "structure": {"cell": {"a": 6.625, "b": 7.637, "c": 7.446}, "sites": [["Ta", "4e", 0.2182, 0, 0], ["Cl", "4i", 0, 0, 0.2597], ["Cl", "4j", 0.5, 0, 0.2233], ["F", "8n", 0.2314, 0.2453, 0]], "relaxed_in": "r²SCAN+rVV10", "starting_structure": "a calculated one from the Open Quantum Materials Database"}, "values": {"r²SCAN_gap_without_the_coupling_eV": 2.25, "r²SCAN_gap_with_the_coupling_eV": 2.22, "valence_top_at": "near k = (0.09, 0.12, 0.52)", "conduction_bottom_at": "Γ", "valence_spin_splitting_meV": 0, "valence_spin_splitting_coefficient_α_eV_Å": 0, "conduction_spin_splitting_meV": 0, "conduction_spin_splitting_coefficient_α_eV_Å": 0}, "ground_state": {"method": "r²SCAN+rVV10", "program": "dft", "energy_above_hull_meV_per_atom": 15, "magnetic_order": "none"}, "notes_on_the_results": {"notes": ["Without the coupling, neither edge is a threefold level that lies clear of the other bands, so no split-off energy is given."]}, "run_times": {"this_property": ["r²SCAN single point, 2 runs (10 atoms): 7 s (45 k-points) and 8 s (6×6×6 k-mesh) on 4 vCPUs (Intel Xeon).", "r²SCAN single point with band energies, 2 runs (10 atoms, 45 k-points): 14 s (bands at 71 k-points) and 16 s (bands at 56 k-points) on 4 vCPUs (Intel Xeon).", "r²SCAN+SOC single point with band energies (10 atoms, 45 k-points, with a search for the band edges over many further k-points): 16 s on 16 vCPUs (Intel Xeon).", "Together these used 7.3 vCPU-minutes."]}}